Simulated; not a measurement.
{"formula": "Sr3Ca5", "space_group": "R-3m", "property": "orbital make-up of the electronic states", "method": {"name": "r²SCAN, with Löwdin's projections of the states", "program": "our DFT code", "known_error": "In our tests on 61 crystals, our DFT code and VASP agreed within 0.05 eV on a centre and 1 point on a share nine times in ten, but another choice of orbitals often changes a share by 10 to 60% of itself, and typically moves a centre by 0.1 eV, or by 0.3 for an early metal's d and 0.7 for a metal's p."}, "notes": ["Our DFT code projects the states on free atoms' orbitals, made orthogonal by Löwdin's method, and our own script averages over energy, so counts and shares are approximate."], "caution": "The crystal's structure or ground state is in some doubt; see the notes after the results.", "values": {"shares_at_the_fermi_level_percent": null}, "structure": {"cell": {"a": 4.083, "c": 79.903}, "sites": [["Sr", "3a", 0, 0, 0], ["Sr", "6c", 0, 0, 0.3784], ["Ca", "3b", 0, 0, 0.5], ["Ca", "6c", 0, 0, 0.1272], ["Ca", "6c", 0, 0, 0.2458]], "relaxed_in": "r²SCAN", "starting_structure": "a calculated one from the Alexandria database"}, "ground_state": {"method": "r²SCAN", "program": "our DFT code", "energy_above_hull_meV_per_atom": 20, "magnetic_order": "ferromagnetic", "kind_of_order_is_decided_in_this_method": false}, "notes_on_the_results": {"notes": ["This analysis names no shell of its elements.", "A run for this analysis departs from the ground state's: a moment differs by 0.78 μB. So one of the two isn't converged, or they are in different states. For that reason its figures, which follow, don't count as the crystal's values. States at the Fermi level, per eV and per atom of each element: Sr 4d 0.609 and Ca 3d 0.513. So the states there are 31% Sr 4d, 43% Ca 3d and 26% in other orbitals. The d shells of Sr and Ca are wide enough to take in part of their neighbours' states, so their shares can be too high. All the states, of both spins, per eV and atom: 0.738 at the Fermi level. Below it they average 1.130 over 0.3 eV and 0.822 over 1.5 eV, and above it 1.031 and 1.701. Averaged over about 0.1 eV, the curve that gives those means has 1.225 at its own Fermi level, so the figures at the Fermi level depend much on how the states are smeared and sampled. Within 1.5 eV of the Fermi level, and averaged over about 0.1 eV, that density is highest (2.52) at +0.85 eV. It is lowest (0.55) at the lower end of that range.", "The remaining notes are on the crystal's structure and ground state.", "The magnetic order is undecided, since no order with opposed spins was tried. DFT often gives a metal weak moments that the real one lacks, so this one's may not be real."]}, "run_times": {"this_property": ["Our DFT code, r²SCAN single point with density of states, 4 runs (8 atoms, 19×19×19 k-mesh for the density of states, spin-polarised): from 7.8 min (10×10×10 k-mesh) to 30 min (15×15×15 k-mesh) on 16 vCPUs (Intel Xeon), summing to 78 min."]}}